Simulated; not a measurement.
{"series": "exchange with a surface group, as the crystal changes (reaction: Ge₂H₆(g) + H* → GeH₃* + GeH₄(g); face: (001)-2×1; cover of the other sites: H)", "what_changes": "the crystal", "about": "These values are gathered from the members' own records, and the series may have further members that aren't given here. A pair of members is compared in the methods that have both. The methods disagree on it if two put it in opposite orders, each by more than any stated margin, and it's otherwise too close to tell if one is within that margin. Signs are counted likewise. A percentage is null where the mean size is within the margin. Agreement between methods doesn't show that they're right.", "quantities": [{"quantity": "the barrier from the lowest earlier minimum on the surface to the saddle, in eV", "methods_and_checks": ["Plane-wave PAW DFT on slabs in the DFT code, with no zero-point terms. A learned potential proposed the structures, r²SCAN+rVV10 converged them, and any other method is a single point on those. This sort of step hasn't been checked against measurements. Where 17 of our saddles' energies from the gas were set against experiments, mostly for small molecules on silicon and metals, r²SCAN+rVV10 was off by 0.38 eV on average (70% of their mean size), and too low in 16. On the same structures the error was 0.30 eV (55%) in rev-vdW-DF2, 0.28 eV (51%) in RPBE. RPBE has no dispersion term, so can put a state that dispersion binds, as it does a large adsorbed molecule, far too high. The methods' agreement is therefore also counted without it. A value “on a cluster” is a hybrid's on the slab, corrected to the named method on a cluster that is cut from it, and so isn't independent of that hybrid's."], "members": [{"member": "Ge, at a surface Ge atom", "r²SCAN+rVV10": 1.63, "CCSD(T) on a cluster": 1.84, "HSE06-D3(BJ)": 1.7, "rev-vdW-DF2": 1.43, "RPBE": 1.23, "ωB97M-V": 1.84}, {"member": "Si, at a surface Si atom", "note": "Its own record lists a doubt.", "r²SCAN+rVV10": 1.78, "CCSD(T) on a cluster": 1.96, "HSE06-D3(BJ)": 1.88, "rev-vdW-DF2": 1.66, "RPBE": 1.42, "ωB97M-V": 1.94}], "agreement": {"margin": 0.03, "all methods but CCSD(T) on a cluster and RPBE": {"on_each_member's_sign": {"agree": 2, "disagree": 0}, "on_each_pair's_order": {"agree": 1, "disagree": 0}}, "all methods": {"on_each_member's_sign": {"agree": 2, "disagree": 0}, "on_each_pair's_order": {"agree": 1, "disagree": 0}}, "HSE06-D3(BJ) against r²SCAN+rVV10": {"on_each_member's_sign": {"agree": 2, "disagree": 0}, "on_each_pair's_order": {"agree": 1, "disagree": 0}, "mean_difference": 0.085, "mean_absolute_difference_as_percent_of_the_mean_size": 5.0, "mean_absolute_difference_in_changes_between_members_as_percent_of_their_mean_size": 20.0}, "rev-vdW-DF2 against r²SCAN+rVV10": {"on_each_member's_sign": {"agree": 2, "disagree": 0}, "on_each_pair's_order": {"agree": 1, "disagree": 0}, "mean_difference": -0.16, "mean_absolute_difference_as_percent_of_the_mean_size": 9.4, "mean_absolute_difference_in_changes_between_members_as_percent_of_their_mean_size": 53.3}, "ωB97M-V against r²SCAN+rVV10": {"on_each_member's_sign": {"agree": 2, "disagree": 0}, "on_each_pair's_order": {"agree": 1, "disagree": 0}, "mean_difference": 0.185, "mean_absolute_difference_as_percent_of_the_mean_size": 10.9, "mean_absolute_difference_in_changes_between_members_as_percent_of_their_mean_size": 33.3}, "CCSD(T) on a cluster against r²SCAN+rVV10": {"on_each_member's_sign": {"agree": 2, "disagree": 0}, "on_each_pair's_order": {"agree": 1, "disagree": 0}, "mean_difference": 0.195, "mean_absolute_difference_as_percent_of_the_mean_size": 11.4, "mean_absolute_difference_in_changes_between_members_as_percent_of_their_mean_size": 20.0}, "RPBE against r²SCAN+rVV10": {"on_each_member's_sign": {"agree": 2, "disagree": 0}, "on_each_pair's_order": {"agree": 1, "disagree": 0}, "mean_difference": -0.38, "mean_absolute_difference_as_percent_of_the_mean_size": 22.3, "mean_absolute_difference_in_changes_between_members_as_percent_of_their_mean_size": 26.7}}}, {"quantity": "the largest rise on the whole way from the reactants to the products, any desorption included, in eV", "methods_and_checks": ["Plane-wave PAW DFT on slabs in the DFT code, with no zero-point terms. A learned potential proposed the structures, r²SCAN+rVV10 converged them, and any other method is a single point on those. This sort of step hasn't been checked against measurements. Where 17 of our saddles' energies from the gas were set against experiments, mostly for small molecules on silicon and metals, r²SCAN+rVV10 was off by 0.38 eV on average (70% of their mean size), and too low in 16. On the same structures the error was 0.30 eV (55%) in rev-vdW-DF2, 0.28 eV (51%) in RPBE. RPBE has no dispersion term, so can put a state that dispersion binds, as it does a large adsorbed molecule, far too high. The methods' agreement is therefore also counted without it. A value “on a cluster” is a hybrid's on the slab, corrected to the named method on a cluster that is cut from it, and so isn't independent of that hybrid's."], "members": [{"member": "Ge, at a surface Ge atom", "r²SCAN+rVV10": 1.63, "CCSD(T) on a cluster": 1.84, "HSE06-D3(BJ)": 1.7, "rev-vdW-DF2": 1.43, "RPBE": 1.61, "ωB97M-V": 1.84}, {"member": "Si, at a surface Si atom", "note": "Its own record lists a doubt.", "r²SCAN+rVV10": 1.78, "CCSD(T) on a cluster": 1.96, "HSE06-D3(BJ)": 1.88, "rev-vdW-DF2": 1.66, "RPBE": 1.8, "ωB97M-V": 1.94}], "agreement": {"margin": 0.03, "all methods but CCSD(T) on a cluster and RPBE": {"on_each_member's_sign": {"agree": 2, "disagree": 0}, "on_each_pair's_order": {"agree": 1, "disagree": 0}}, "all methods": {"on_each_member's_sign": {"agree": 2, "disagree": 0}, "on_each_pair's_order": {"agree": 1, "disagree": 0}}, "HSE06-D3(BJ) against r²SCAN+rVV10": {"on_each_member's_sign": {"agree": 2, "disagree": 0}, "on_each_pair's_order": {"agree": 1, "disagree": 0}, "mean_difference": 0.085, "mean_absolute_difference_as_percent_of_the_mean_size": 5.0, "mean_absolute_difference_in_changes_between_members_as_percent_of_their_mean_size": 20.0}, "rev-vdW-DF2 against r²SCAN+rVV10": {"on_each_member's_sign": {"agree": 2, "disagree": 0}, "on_each_pair's_order": {"agree": 1, "disagree": 0}, "mean_difference": -0.16, "mean_absolute_difference_as_percent_of_the_mean_size": 9.4, "mean_absolute_difference_in_changes_between_members_as_percent_of_their_mean_size": 53.3}, "ωB97M-V against r²SCAN+rVV10": {"on_each_member's_sign": {"agree": 2, "disagree": 0}, "on_each_pair's_order": {"agree": 1, "disagree": 0}, "mean_difference": 0.185, "mean_absolute_difference_as_percent_of_the_mean_size": 10.9, "mean_absolute_difference_in_changes_between_members_as_percent_of_their_mean_size": 33.3}, "CCSD(T) on a cluster against r²SCAN+rVV10": {"on_each_member's_sign": {"agree": 2, "disagree": 0}, "on_each_pair's_order": {"agree": 1, "disagree": 0}, "mean_difference": 0.195, "mean_absolute_difference_as_percent_of_the_mean_size": 11.4, "mean_absolute_difference_in_changes_between_members_as_percent_of_their_mean_size": 20.0}, "RPBE against r²SCAN+rVV10": {"on_each_member's_sign": {"agree": 2, "disagree": 0}, "on_each_pair's_order": {"agree": 1, "disagree": 0}, "mean_difference": 0.0, "mean_absolute_difference_as_percent_of_the_mean_size": 1.2, "mean_absolute_difference_in_changes_between_members_as_percent_of_their_mean_size": 26.7}}}, {"quantity": "the saddle's energy from the gas, in eV", "methods_and_checks": ["Plane-wave PAW DFT on slabs in the DFT code, with no zero-point terms. A learned potential proposed the structures, r²SCAN+rVV10 converged them, and any other method is a single point on those. This sort of step hasn't been checked against measurements. Where 17 of our saddles' energies from the gas were set against experiments, mostly for small molecules on silicon and metals, r²SCAN+rVV10 was off by 0.38 eV on average (70% of their mean size), and too low in 16. On the same structures the error was 0.30 eV (55%) in rev-vdW-DF2, 0.28 eV (51%) in RPBE. RPBE has no dispersion term, so can put a state that dispersion binds, as it does a large adsorbed molecule, far too high. The methods' agreement is therefore also counted without it. A value “on a cluster” is a hybrid's on the slab, corrected to the named method on a cluster that is cut from it, and so isn't independent of that hybrid's."], "members": [{"member": "Ge, at a surface Ge atom", "r²SCAN+rVV10": 1.25, "CCSD(T) on a cluster": 1.32, "HSE06-D3(BJ)": 1.13, "rev-vdW-DF2": 1.1, "RPBE": 1.61, "ωB97M-V": 1.32}, {"member": "Si, at a surface Si atom", "note": "Its own record lists a doubt.", "r²SCAN+rVV10": 1.44, "CCSD(T) on a cluster": 1.49, "HSE06-D3(BJ)": 1.34, "rev-vdW-DF2": 1.32, "RPBE": 1.8, "ωB97M-V": 1.45}], "agreement": {"margin": 0.03, "all methods but CCSD(T) on a cluster and RPBE": {"on_each_member's_sign": {"agree": 2, "disagree": 0}, "on_each_pair's_order": {"agree": 1, "disagree": 0}}, "all methods": {"on_each_member's_sign": {"agree": 2, "disagree": 0}, "on_each_pair's_order": {"agree": 1, "disagree": 0}}, "HSE06-D3(BJ) against r²SCAN+rVV10": {"on_each_member's_sign": {"agree": 2, "disagree": 0}, "on_each_pair's_order": {"agree": 1, "disagree": 0}, "mean_difference": -0.11, "mean_absolute_difference_as_percent_of_the_mean_size": 8.2, "mean_absolute_difference_in_changes_between_members_as_percent_of_their_mean_size": 10.5}, "rev-vdW-DF2 against r²SCAN+rVV10": {"on_each_member's_sign": {"agree": 2, "disagree": 0}, "on_each_pair's_order": {"agree": 1, "disagree": 0}, "mean_difference": -0.135, "mean_absolute_difference_as_percent_of_the_mean_size": 10.0, "mean_absolute_difference_in_changes_between_members_as_percent_of_their_mean_size": 15.8}, "ωB97M-V against r²SCAN+rVV10": {"on_each_member's_sign": {"agree": 2, "disagree": 0}, "on_each_pair's_order": {"agree": 1, "disagree": 0}, "mean_difference": 0.04, "mean_absolute_difference_as_percent_of_the_mean_size": 3.0, "mean_absolute_difference_in_changes_between_members_as_percent_of_their_mean_size": 31.6}, "CCSD(T) on a cluster against r²SCAN+rVV10": {"on_each_member's_sign": {"agree": 2, "disagree": 0}, "on_each_pair's_order": {"agree": 1, "disagree": 0}, "mean_difference": 0.06, "mean_absolute_difference_as_percent_of_the_mean_size": 4.5, "mean_absolute_difference_in_changes_between_members_as_percent_of_their_mean_size": 10.5}, "RPBE against r²SCAN+rVV10": {"on_each_member's_sign": {"agree": 2, "disagree": 0}, "on_each_pair's_order": {"agree": 1, "disagree": 0}, "mean_difference": 0.36, "mean_absolute_difference_as_percent_of_the_mean_size": 26.8, "mean_absolute_difference_in_changes_between_members_as_percent_of_their_mean_size": 0.0}}}, {"quantity": "the adsorption energy, in eV", "methods_and_checks": ["Plane-wave PAW DFT on slabs in the DFT code, with no zero-point terms. A learned potential proposed the structures, r²SCAN+rVV10 converged them, and any other method is a single point on those. This sort of step hasn't been checked against measurements. Where 17 of our saddles' energies from the gas were set against experiments, mostly for small molecules on silicon and metals, r²SCAN+rVV10 was off by 0.38 eV on average (70% of their mean size), and too low in 16. On the same structures the error was 0.30 eV (55%) in rev-vdW-DF2, 0.28 eV (51%) in RPBE. RPBE has no dispersion term, so can put a state that dispersion binds, as it does a large adsorbed molecule, far too high. The methods' agreement is therefore also counted without it. A value “on a cluster” is a hybrid's on the slab, corrected to the named method on a cluster that is cut from it, and so isn't independent of that hybrid's."], "members": [{"member": "Ge, at a surface Ge atom", "r²SCAN+rVV10": -0.38, "CCSD(T) on a cluster": -0.51, "HSE06-D3(BJ)": -0.57, "rev-vdW-DF2": -0.33, "RPBE": 0.38, "ωB97M-V": -0.51}, {"member": "Si, at a surface Si atom", "note": "Its own record lists a doubt.", "r²SCAN+rVV10": -0.35, "CCSD(T) on a cluster": -0.47, "HSE06-D3(BJ)": -0.54, "rev-vdW-DF2": -0.34, "RPBE": 0.38, "ωB97M-V": -0.49}], "agreement": {"margin": 0.03, "all methods but CCSD(T) on a cluster and RPBE": {"on_each_member's_sign": {"agree": 2, "disagree": 0}, "on_each_pair's_order": {"agree": 0, "disagree": 0, "too_close_to_tell": 1}}, "all methods": {"on_each_member's_sign": {"agree": 0, "disagree": 2}, "on_each_pair's_order": {"agree": 0, "disagree": 0, "too_close_to_tell": 1}}, "HSE06-D3(BJ) against r²SCAN+rVV10": {"on_each_member's_sign": {"agree": 2, "disagree": 0}, "on_each_pair's_order": {"agree": 0, "disagree": 0, "too_close_to_tell": 1}, "mean_difference": -0.19, "mean_absolute_difference_as_percent_of_the_mean_size": 52.1, "mean_absolute_difference_in_changes_between_members_as_percent_of_their_mean_size": 0.0}, "rev-vdW-DF2 against r²SCAN+rVV10": {"on_each_member's_sign": {"agree": 2, "disagree": 0}, "on_each_pair's_order": {"agree": 0, "disagree": 0, "too_close_to_tell": 1}, "mean_difference": 0.03, "mean_absolute_difference_as_percent_of_the_mean_size": 8.2, "mean_absolute_difference_in_changes_between_members_as_percent_of_their_mean_size": 133.3}, "ωB97M-V against r²SCAN+rVV10": {"on_each_member's_sign": {"agree": 2, "disagree": 0}, "on_each_pair's_order": {"agree": 0, "disagree": 0, "too_close_to_tell": 1}, "mean_difference": -0.135, "mean_absolute_difference_as_percent_of_the_mean_size": 37.0, "mean_absolute_difference_in_changes_between_members_as_percent_of_their_mean_size": 33.3}, "CCSD(T) on a cluster against r²SCAN+rVV10": {"on_each_member's_sign": {"agree": 2, "disagree": 0}, "on_each_pair's_order": {"agree": 0, "disagree": 0, "too_close_to_tell": 1}, "mean_difference": -0.125, "mean_absolute_difference_as_percent_of_the_mean_size": 34.2, "mean_absolute_difference_in_changes_between_members_as_percent_of_their_mean_size": 33.3}, "RPBE against r²SCAN+rVV10": {"on_each_member's_sign": {"agree": 0, "disagree": 2}, "on_each_pair's_order": {"agree": 0, "disagree": 0, "too_close_to_tell": 1}, "mean_difference": 0.745, "mean_absolute_difference_as_percent_of_the_mean_size": 204.1, "mean_absolute_difference_in_changes_between_members_as_percent_of_their_mean_size": 100.0}}}, {"quantity": "the reaction energy, in eV", "methods_and_checks": ["Plane-wave PAW DFT on slabs in the DFT code, with no zero-point terms. A learned potential proposed the structures, r²SCAN+rVV10 converged them, and any other method is a single point on those. This sort of step hasn't been checked against measurements. Where 17 of our saddles' energies from the gas were set against experiments, mostly for small molecules on silicon and metals, r²SCAN+rVV10 was off by 0.38 eV on average (70% of their mean size), and too low in 16. On the same structures the error was 0.30 eV (55%) in rev-vdW-DF2, 0.28 eV (51%) in RPBE. RPBE has no dispersion term, so can put a state that dispersion binds, as it does a large adsorbed molecule, far too high. The methods' agreement is therefore also counted without it. A value “on a cluster” is a hybrid's on the slab, corrected to the named method on a cluster that is cut from it, and so isn't independent of that hybrid's."], "members": [{"member": "Ge, at a surface Ge atom", "r²SCAN+rVV10": -0.28, "CCSD(T) on a cluster": -0.33, "HSE06-D3(BJ)": -0.39, "rev-vdW-DF2": -0.3, "RPBE": -0.11, "ωB97M-V": -0.3}, {"member": "Si, at a surface Si atom", "note": "Its own record lists a doubt.", "r²SCAN+rVV10": -0.15, "CCSD(T) on a cluster": -0.18, "HSE06-D3(BJ)": -0.26, "rev-vdW-DF2": -0.17, "RPBE": 0.03, "ωB97M-V": -0.16}], "agreement": {"margin": 0.03, "all methods but CCSD(T) on a cluster and RPBE": {"on_each_member's_sign": {"agree": 2, "disagree": 0}, "on_each_pair's_order": {"agree": 1, "disagree": 0}}, "all methods": {"on_each_member's_sign": {"agree": 1, "disagree": 0, "too_close_to_tell": 1}, "on_each_pair's_order": {"agree": 1, "disagree": 0}}, "HSE06-D3(BJ) against r²SCAN+rVV10": {"on_each_member's_sign": {"agree": 2, "disagree": 0}, "on_each_pair's_order": {"agree": 1, "disagree": 0}, "mean_difference": -0.11, "mean_absolute_difference_as_percent_of_the_mean_size": 51.2, "mean_absolute_difference_in_changes_between_members_as_percent_of_their_mean_size": 0.0}, "rev-vdW-DF2 against r²SCAN+rVV10": {"on_each_member's_sign": {"agree": 2, "disagree": 0}, "on_each_pair's_order": {"agree": 1, "disagree": 0}, "mean_difference": -0.02, "mean_absolute_difference_as_percent_of_the_mean_size": 9.3, "mean_absolute_difference_in_changes_between_members_as_percent_of_their_mean_size": 0.0}, "ωB97M-V against r²SCAN+rVV10": {"on_each_member's_sign": {"agree": 2, "disagree": 0}, "on_each_pair's_order": {"agree": 1, "disagree": 0}, "mean_difference": -0.015, "mean_absolute_difference_as_percent_of_the_mean_size": 7.0, "mean_absolute_difference_in_changes_between_members_as_percent_of_their_mean_size": 7.7}, "CCSD(T) on a cluster against r²SCAN+rVV10": {"on_each_member's_sign": {"agree": 2, "disagree": 0}, "on_each_pair's_order": {"agree": 1, "disagree": 0}, "mean_difference": -0.04, "mean_absolute_difference_as_percent_of_the_mean_size": 18.6, "mean_absolute_difference_in_changes_between_members_as_percent_of_their_mean_size": 15.4}, "RPBE against r²SCAN+rVV10": {"on_each_member's_sign": {"agree": 1, "disagree": 0, "too_close_to_tell": 1}, "on_each_pair's_order": {"agree": 1, "disagree": 0}, "mean_difference": 0.175, "mean_absolute_difference_as_percent_of_the_mean_size": 81.4, "mean_absolute_difference_in_changes_between_members_as_percent_of_their_mean_size": 7.7}}}]}